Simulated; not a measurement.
{"formula": "CuCrF5", "space_group": "C2/m", "property": "refractive index and optical absorption", "method": {"name": "r²SCAN+U by independent particles, moved to HSE06's gap, without excitons, local fields, phonons or spin–orbit coupling", "program": "dft", "known_error": "We have no test on magnets, and in our tests on 54 other crystals with direct gaps over 1.2 eV, it missed the refractive index measured below the gap by 3% on average."}, "notes": ["The onsets share the error of HSE06's gap. In our tests on 44 magnetic insulators of 3d metals, HSE06 missed the measured gap, mostly an edge of absorption, by 0.7 eV on average, and was usually too wide.", "The remaining notes are on the crystal's structure and ground state.", "r²SCAN+U can choose the wrong magnetic order, or give one to a crystal that really has none."], "caution": "Some of these results are doubtful; see the notes after them.", "values": {"refractive_index_at_long_wavelengths": 1.54, "electronic_permittivity": 2.37, "refractive_index_at_589_nm": 1.56, "refractive_index_at_589_nm_by_polarisation": {"nearly perpendicular to the ab plane": 1.49, "along b": 1.57, "at 9° from a": 1.61}, "birefringence_at_long_wavelengths": 0.096, "birefringence_at_589_nm": 0.112, "abbe_number": 42, "onset_of_direct_absorption_at_1_per_μm_eV": 4.48, "onset_above_band_gap_eV": 0.22, "onset_of_direct_absorption_at_10_per_μm_eV": 4.6, "direct_absorption_at_589_nm_per_μm": 0, "efficiency_of_an_ideal_solar_cell_0.5_μm_thick_by_direct_absorption_percent": 0.0}, "structure": {"cell": {"a": 6.925, "b": 7.524, "c": 3.792, "beta": 114.24}, "sites": [["Cu", "2a", 0, 0, 0], ["Cr", "2b", 0, 0.5, 0], ["F", "2d", 0, 0.5, 0.5], ["F", "4g", 0, 0.2477, 0], ["F", "4i", 0.1976, 0, 0.7659]], "relaxed_in": "r²SCAN+U (U = 1 eV on Cr)", "starting_structure": "a calculated one from the Alexandria database"}, "ground_state": {"method": "r²SCAN+U", "program": "dft", "energy_above_hull_meV_per_atom": 37, "magnetic_order": "antiferromagnetic"}, "notes_on_the_results": {"notes": ["Every transition is moved up by 2.57 eV, which makes the least direct gap 4.26 eV, as in HSE06. That is also its band gap.", "The transition across r²SCAN+U's least direct gap is forbidden or nearly so: its Kane energy 2|p|²/m is under 0.01 eV. No transition at that point up to 3.0 eV higher has a mean Kane energy of 1 eV.", "Some polarisation reaches 1 per μm at 4.31 eV, but from 5.13 to 5.31 eV none does, and only at 5.38 eV do they all. The first polarisation lies along b and the last nearly perpendicular to the ab plane, 90° apart. In between, the strongest absorption falls back to 0.11 per μm, at 5.17 eV.", "Up to 11 eV, the mean ε₂, smoothed by 0.1 eV, has peaks of 1.1 at 4.7 eV, 2.5 at 7.6 eV, 1.6 at 9.0 eV and 1.8 at 10.4 eV.", "The shift exceeds the gap that it corrects, so the strength of the absorption near the edge is uncertain. Where that absorption is strong, the index is uncertain too, even at long wavelengths. In a magnet one shift for all transitions is crude, and those within an ion's own shell, which colour many such crystals, are missing.", "A weaker band lies below the main absorption, and the onset at 1 per μm may be either's.", "The remaining notes are on the crystal's structure and ground state.", "The crystal's relaxation began in space group Immm with 7 atoms in the primitive cell, and didn't keep that symmetry.", "The crystal has moments on Cu, which has no U, and in our tests on such compounds the gap in r²SCAN+U was typically a third of HSE06's."]}, "run_times": {"this_property": ["HSE06 single point with band energies (14 atoms, 45 k-points, bands at 5 k-points, spin-polarised): 17 s on 16 vCPUs (AMD EPYC).", "r²SCAN+U single point with independent-particle optics (14 atoms, 243 k-points, 119 bands, k·p interpolation between the k-points, spin-polarised): 43 s on 16 vCPUs (AMD EPYC).", "r²SCAN+U single point with independent-particle optics (14 atoms, 243 k-points, 1 k-point for the optics, 30 empty bands, spin-polarised): 13 s on 16 vCPUs (AMD EPYC).", "Together these used 19 vCPU-minutes."]}}